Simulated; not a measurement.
{"formula": "ScRh2Si3", "space_group": "I4/mmm", "property": "relaxed structure and formation energy", "method": {"name": "r²SCAN", "program": "dft", "known_error": "On alloys and other crystals with few anions or none in our tests, it missed measured formation enthalpies by 0.05 eV per atom and volumes by 1.5% on average. Its competing phases and elements may have used any of our builds. Put on one zero, their energies agreed within 0.13 meV per atom in nine of ten, but about one magnetic run in fifty ended in another state."}, "notes": ["A learned potential took the relaxation's first steps, and DFT finished it. No distortion of lower symmetry was looked for, except any that an order of spins or orbitals brings, so the crystal may be unstable against one.", "The hull is built from a list of measured and predicted phases of these elements, in the same method. Most of those were relaxed by a learned potential and then loosely by DFT, which in a few left the potential's cell as it was.", "In our tests the cohesive energies of 22 transition metals missed by 0.4 eV per atom on average, and a compound carries its elements' errors in proportion.", "The states at the Fermi level are averaged over about 0.1 eV.", "A label such as Rh1 counts that element's sites, in the structure's order.", "The formation energy is relative to hcp Sc (ferromagnetic in r²SCAN, unlike the real metal; the moments lower that metal by about 40 meV per Sc atom), fcc Rh and diamond Si.", "Our list of phases has no other structure of this formula, so none was compared."], "values": {"formation_energy_eV_per_atom": -0.843, "energy_above_hull_meV_per_atom": 75, "cohesive_energy_eV_per_atom": 5.66, "band_gap_eV": 0.0, "states_at_fermi_level_per_eV_per_atom": 0.38, "unenhanced_sommerfeld_coefficient_mJ_per_K2_per_mol_of_atoms": 0.89, "density_g_per_cm3": 5.83, "volume_Å3_per_atom": 15.9, "magnetic_order": "none", "dimensions_of_bonding": 3, "is_polar": false, "nearest_neighbours_Å": {"Rh–Si": 2.31, "Sc–Rh": 3.05}, "neighbours": {"Sc": "8 Rh (4 at 3.05 and 4 at 3.16 Å) and 8 Si (4 at 3.06 and 4 at 3.08 Å)", "Rh1": "4 Si at 2.37 Å, 4 Rh at 2.83 Å and 4 Sc at 3.16 Å [distorted cuboctahedron]", "Rh2": "5 Si (1 at 2.31 and 4 at 2.33 Å) and 4 Sc at 3.05 Å", "Si1": "5 Rh (1 at 2.31 and 4 at 2.37 Å) and 4 Sc at 3.06 Å", "Si2": "2 Rh at 2.33 Å, 1 Si at 2.34 Å and 2 Sc at 3.08 Å [4 more Si at 2.83 Å]"}, "shortest_distances_of_other_pairs_Å": {"Sc–Sc": 4.0}, "lowest_mixture_of_other_formulas": [{"formula": "ScRhSi2", "space_group": "Pnma", "share_of_atoms": 0.5, "formation_energy_eV_per_atom": -0.95, "structure_is_from": "the Materials Project"}, {"formula": "Rh3Si4", "space_group": "Pnma", "share_of_atoms": 0.292, "formation_energy_eV_per_atom": -0.739, "structure_is_from": "the Materials Project"}, {"formula": "ScRh2Si2", "space_group": "I4/mmm", "share_of_atoms": 0.208, "formation_energy_eV_per_atom": -1.088, "structure_is_by_analogy": true}], "energy_above_that_mixture_meV_per_atom": 75}, "structure": {"cell": {"a": 3.999, "c": 23.865}, "sites": [["Sc", "4e", 0, 0, 0.1472], ["Rh", "4d", 0, 0.5, 0.25], ["Rh", "4e", 0, 0, 0.4004], ["Si", "4e", 0, 0, 0.3036], ["Si", "8g", 0, 0.5, 0.0491]], "relaxed_in": "r²SCAN", "before_relaxation": {"source": "a calculated one from the Alexandria database", "space_group": "I4/mmm", "cell": {"a": 4.012, "c": 24.081}, "sites": [["Sc", "4e", 0, 0, 0.1481], ["Rh", "4d", 0, 0.5, 0.25], ["Rh", "4e", 0, 0, 0.4007], ["Si", "4e", 0, 0, 0.304], ["Si", "8g", 0, 0.5, 0.0486]]}}, "notes_on_the_results": {"notes": ["No lower state came from starting with parallel or opposed spins."]}, "run_times": {"relaxation_and_ground_state": ["The learned potential PET-MAD, first guess at the structure, which DFT may not use (12 atoms): 10 s on 4 vCPUs (Intel Xeon).", "r²SCAN single point, 8 runs (12 atoms): from 8 s (200 k-points, light settings) to 35 s (243 k-points, spin-polarised, light settings) on 4 vCPUs (Intel Xeon), summing to 2.4 min.", "r²SCAN single point, 4 runs (24 atoms, 100 k-points, spin-polarised, light settings): 8 to 22 s each on 16 vCPUs, summing to 61 s.", "r²SCAN relaxation (12 atoms, 200 k-points, 6 steps): 9 s on 16 vCPUs (Intel Xeon).", "r²SCAN single point with band energies (12 atoms, 256 k-points, bands at 119 k-points): 7 s on 16 vCPUs (Intel Xeon).", "Together these used 31 vCPU-minutes."]}}